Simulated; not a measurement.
{"formula": "B", "space_group": "Pnnm", "property": "Seebeck coefficient against doping and temperature", "of": {"carriers": "electrons"}, "method": {"name": "Boltzmann equation at a constant relaxation time, on r²SCAN's bands with spin–orbit coupling", "program": "The DFT code and BoltzTraP2 26.3.1"}, "notes": ["BoltzTraP2 interpolated the bands from 475 k-points that symmetry leaves distinct, and misses further points near the edges by about 1 meV.", "Each mass is that of one parabolic band with as many electrons and the same conductivity or Seebeck coefficient.", "The values without an axis are for grains of all orientations side by side.", "While one sign of carrier conducts, the coefficient depends on how the relaxation time changes with energy, and not on its length. The second set of values has scattering in proportion to the density of states, which in doped crystals missed measurements by more, nearly always falling short, and sometimes had the wrong sign.", "The highest power factor is sought among the dopings of 10¹⁷ to 10²¹ per cm³ that give the coefficient the carriers' own sign, and leave the Fermi level within 0.5 eV of the gap.", "Doping only moves the Fermi level in the static crystal's bands, which is crude at 10²¹ per cm³. Phonon drag and polarons are left out, and whether the crystal can be so doped or so heated isn't calculated.", "The remaining notes are on the crystal's structure and ground state.", "A real form can lie above another if it is made at high pressure or temperature. DFT can also misrank two forms, as r²SCAN puts rutile above anatase, and hcp Co above bcc.", "The gap in r²SCAN is typically 20 to 30% too narrow, by our tests."], "caution": "Some of these results are doubtful; see the notes after them.", "values": {"net_doping_per_cm3": [1e+18, 1e+19, 1e+20, 1e+21], "seebeck_coefficient_microvolt_per_K": {"300 K": [-564, -367, -182, -53], "600 K": [-656, -458, -264, -96], "900 K": [-706, -508, -311, -129]}, "seebeck_coefficient_with_scattering_by_density_of_states_microvolt_per_K": {"300 K": [-508, -312, -133, -32], "600 K": [-601, -404, -213, -62], "900 K": [-654, -456, -261, -87]}, "seebeck_coefficient_by_axis_microvolt_per_K": {"a": {"300 K": [-544, -346, -157, -27], "600 K": [-619, -421, -226, -61], "900 K": [-665, -467, -271, -97]}, "b": {"300 K": [-567, -370, -184, -54], "600 K": [-660, -462, -267, -96], "900 K": [-707, -509, -312, -127]}, "c": {"300 K": [-568, -371, -185, -55], "600 K": [-661, -463, -269, -99], "900 K": [-710, -512, -316, -132]}}, "conductivity_over_relaxation_time_1e18_per_ohm_m_s": {"300 K": [0.054, 0.54, 5.3, 47], "600 K": [0.051, 0.51, 5.0, 44], "900 K": [0.047, 0.47, 4.6, 41]}, "conductivity_over_relaxation_time_by_axis_1e18_per_ohm_m_s": {"a": {"300 K": [0.022, 0.22, 2.0, 10], "600 K": [0.016, 0.16, 1.5, 9.2], "900 K": [0.013, 0.12, 1.2, 8.2]}, "b": {"300 K": [0.027, 0.27, 2.7, 25], "600 K": [0.026, 0.26, 2.6, 24], "900 K": [0.024, 0.24, 2.4, 22]}, "c": {"300 K": [0.11, 1.1, 11, 110], "600 K": [0.11, 1.1, 11, 100], "900 K": [0.1, 1.0, 10, 94]}}, "undoped_seebeck_coefficient_microvolt_per_K": {"900 K": -203}, "undoped_seebeck_coefficient_with_scattering_by_density_of_states_microvolt_per_K": {"900 K": -301}, "undoped_seebeck_coefficient_by_axis_microvolt_per_K": {"a": {"900 K": 420}, "b": {"900 K": -135}, "c": {"900 K": -384}}, "undoped_conductivity_over_relaxation_time_1e18_per_ohm_m_s": {"900 K": 0.00089}, "undoped_conductivity_over_relaxation_time_by_axis_1e18_per_ohm_m_s": {"a": {"900 K": 0.00045}, "b": {"900 K": 0.00048}, "c": {"900 K": 0.0017}}, "undoped_carriers_of_each_sign_per_cm3": {"900 K": 1.1e+16}, "fermi_level_above_the_conduction_band_bottom_eV": {"300 K": [-0.1, -0.04, 0.03, 0.19], "600 K": [-0.27, -0.15, -0.02, 0.18], "900 K": [-0.45, -0.27, -0.09, 0.15]}, "conductivity_mass_in_electron_masses": {"300 K": [0.52, 0.52, 0.53, 0.6], "600 K": [0.56, 0.56, 0.56, 0.63], "900 K": [0.6, 0.61, 0.61, 0.68]}, "seebeck_mass_in_electron_masses": {"300 K": [1.7, 1.7, 1.8, 1.8], "600 K": [1.8, 1.8, 1.8, 1.7], "900 K": [1.7, 1.7, 1.7, 1.7]}, "highest_power_factor_over_relaxation_time_1e10_W_per_m_K2_s": {"300 K": 19, "600 K": 47, "900 K": 72}, "doping_at_that_power_factor_per_cm3": {"300 K": 2e+20, "600 K": 4e+20, "900 K": 6e+20}, "seebeck_coefficient_at_that_power_factor_microvolt_per_K": {"300 K": -132, "600 K": -149, "900 K": -163}, "gap_of_these_bands_eV": 1.61}, "structure": {"cell": {"a": 5.032, "b": 5.6, "c": 6.935}, "sites": [["B", "4g", 0.1479, 0.2292, 0], ["B", "4g", 0.3302, 0.9807, 0], ["B", "4g", 0.3357, 0.4924, 0], ["B", "8h", 0.1531, 0.4072, 0.2081], ["B", "8h", 0.1606, 0.7192, 0.1253]], "relaxed_in": "r²SCAN", "starting_structure": "a calculated one from the Materials Project"}, "ground_state": {"method": "r²SCAN", "program": "dft", "energy_above_hull_meV_per_atom": 29, "magnetic_order": "none"}, "notes_on_the_results": {"notes": ["The bands have a gap of 1.61 eV, against a gap of 1.61 eV without spin–orbit coupling.", "Within 0.3 eV of their bottom, the conduction bands have minima at a point near k = (0.17, 0.36, 0.5) (4 valleys). Here k is in the reciprocal axes of the conventional cell. Valleys with a barrier of under 15 meV between them count as one.", "The undoped values hang on the gap, and the coefficient above all on the assumption that electrons and holes have the same relaxation time. At 900 K they hold only for a perfect crystal, since a real one's defects can outnumber so few carriers. At 900 K the coefficient can be tens of μV/K off, since the sums count no state over 18 kT from the Fermi level. At 300 and 600 K the gap is too wide for the sums to give them.", "The remaining notes are on the crystal's structure and ground state.", "Another structure of this formula, a measured one (COD 9017847) in space group R-3m, lies 29 meV per atom below the crystal."], "on_the_method": {"known_error": "In our only tests with gaps over 1 eV in r²SCAN, on three oxides and TiCoSb, whose gaps reach 2.2 eV, it fell short of all 14 measured coefficients, typically by a third."}}, "run_times": {"this_property": ["r²SCAN+SOC single point with band energies, 4 runs (28 atoms, 48 k-points): from 10 s (bands at 27 k-points) to 40 s (bands at 255 k-points) on 16 vCPUs (AMD EPYC), summing to 95 s.", "BoltzTraP2, band interpolation and Boltzmann transport (28 atoms, 8 bands, 475 irreducible k-points): 21 s on 4 vCPUs (AMD EPYC).", "BoltzTraP2, band interpolation and search for valleys (28 atoms, 8 bands, 475 irreducible k-points): 18 s on 4 vCPUs (AMD EPYC).", "Together these used 28 vCPU-minutes."]}}